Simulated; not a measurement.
{"title": "InCH₃(g) → InCH₃*, on InN(0001)-2×2 with In adatoms", "sort": "adsorption of a growth species", "process": "epitaxy on InN from the vapour, or its doping, pretreatment or contamination", "equation": "InCH₃(g) → InCH₃*", "surface": "InN(0001)-2×2 with In adatoms: the face that ends in In, with one adatom over a second-layer atom (the T4 site) and one rest atom in each 2×2 unit. It is clean. In the equation, * marks a group on the surface.", "molecules": ["monomethylindium"], "series": [{"series": "adsorption of a growth species, as the crystal changes (reaction: InCH₃(g) → InCH₃*; face: (0001)-2×2 with metal adatoms; cover: none)", "what_changes": "the crystal", "here": "InN"}, {"series": "adsorption of a growth species, as the reaction changes (crystal: InN; face: (0001)-2×2 with metal adatoms; cover: none)", "what_changes": "the reaction", "here": "InCH₃(g) → InCH₃*"}, {"series": "adsorption of a growth species, as the face changes (reaction: InCH₃(g) → InCH₃*; crystal: InN; cover: none)", "what_changes": "the face", "here": "(0001)-2×2 with metal adatoms"}], "method": {"slab": "The slab has 8 atomic layers, and was built at the bulk's r²SCAN+rVV10 lattice constants. Its lowest two layers are held, as is the underside's ending of H on three dangling bonds in four and BF₃ on the fourth. The top's reconstruction and cover were chosen, and weren't tested against others. For this record DFT relaxed all but the 45 held atoms of the slab's 120 (In₅₁B₃N₄₈H₉F₉), in a periodic cell of 12.25 by 12.25 Å at 120° (1.30 nm²) that is 30 Å high.", "dft": "Plane-wave PAW DFT in our DFT code, with a cutoff of 570 eV (around which the plane waves fade out), a 2×2 mesh of k-points shifted from Γ by 0.5 and 0.5 of a step, Gaussian smearing of 0.02 eV and a dipole correction. Each gas is one molecule in a box, at the same cutoff. Structures were converged on r²SCAN+rVV10's own forces, to 0.03 eV/Å unless a doubt says otherwise, by our optimiser, in which a learned potential only chooses the next point. Each energy is then a single point with a search for lower electronic states, magnetic ones included. The values in HSE06-D3(BJ), rev-vdW-DF2 and RPBE are such single points on r²SCAN+rVV10's structures, and not those methods' own minima or saddles. RPBE has no dispersion term, so can put a state that dispersion binds, as it does a large adsorbed molecule, far too high.", "search": "Where a state's sites or forms were searched, that was done with the potential PET-MAD (PET-MAD-S 1.6, learned from r²SCAN without spin), with D3(BJ) added. DFT relaxed the lowest few, and its lowest is given, passing over any that were seen to have split or swapped atoms. A lower form may exist."}, "known_errors": ["This sort of step hasn't been checked against measurements. Where 17 of our saddles' energies from the gas were set against experiments, mostly for small molecules on silicon and metals, r²SCAN+rVV10 was off by 0.38 eV on average (70% of their mean size), and too low in 16. On the same structures the error was 0.30 eV (55%) in rev-vdW-DF2, 0.28 eV (51%) in RPBE.", "On our structures, mostly of non-metals, VASP's single points repeated 133 of r²SCAN+rVV10's barriers to 0.008 eV on average (1% of their mean size), and 159 reaction energies to 0.012 eV (1%). A finer k-mesh moved such values by under 0.01 eV on average (under 1%), and by 0.17 eV at most.", "Energies are electronic ones, extrapolated to no smearing, with no zero-point, thermal or entropy terms and no spin–orbit coupling. They hold for this slab and coverage, and the slab's size wasn't varied for this case."], "values": [{"quantity": "adsorption energy", "definition": "The energy with the molecule in the lowest place that was found, less that of the surface and the molecule apart, so it's negative where it binds. No path from the gas was calculated.", "eV": {"r²SCAN+rVV10": -2.63, "HSE06-D3(BJ)": -2.72, "rev-vdW-DF2": -2.38, "RPBE": -1.89}, "agreement": "The slab's 3 methods with dispersion agree on the sign, and span 0.34 eV, or 13% of r²SCAN+rVV10's value. RPBE, without dispersion, has the same sign as r²SCAN+rVV10."}], "notes": ["HSE06-D3(BJ)'s values are less sure, since the program warned of the state “InCH₃ on the surface” (gap may close).", "In rev-vdW-DF2 the atoms' moments differ much from r²SCAN+rVV10's in the state “the surface”.", "In RPBE the atoms' moments differ much from r²SCAN+rVV10's in the state “the surface”."], "states": {"about": "All of these are r²SCAN+rVV10's, unless a key names another method. An atom's number is its place in the cell, and a bonded neighbour is any atom within about 1.3 times the sum of the covalent radii, which at a saddle can be a mere contact. A slab's gap and edges are those of the whole thin slab at its k-points, surface states and underside included, so they aren't the material's own. Those points omit Γ, so they can overstate even the slab's gap, and serve only to compare states. Where a molecule has no bound empty level, its LUMO is a state of its box. The dipole is the whole cell's, and is positive where its positive end is on top.", "each": [{"state": "the surface", "formula": "In₅₁B₃N₄₈H₉F₉", "forms_relaxed_by_dft": 1, "gap_eV": {"r²SCAN+rVV10": 0.1, "HSE06-D3(BJ)": 0.28}, "band_edges_from_the_vacuum_eV": {"r²SCAN+rVV10": {"highest_filled": -4.46, "lowest_empty": -4.36}, "HSE06-D3(BJ)": {"highest_filled": -4.49, "lowest_empty": -4.21}}, "dipole_e_Å": 1.61}, {"state": "InCH₃ in the gas", "formula": "InCH₃", "bonded_neighbours_Å": {"In1": "C2 2.23", "C2": "H4 1.09, H5 1.09, H3 1.09, In1 2.23"}, "bader_charges_e": {"In1": 0.51, "C2": -0.44}, "homo_lumo_gap_eV": {"r²SCAN+rVV10": 2.76, "HSE06-D3(BJ)": 3.22}}, {"state": "InCH₃ on the surface", "formula": "In₅₂B₃CH₁₂N₄₈F₉", "forms_relaxed_by_dft": 6, "bonded_neighbours_Å": {"In121": "C122 2.17, In7 3.00, In6 3.00, In10 3.02", "C122": "H123 1.09, H124 1.09, H125 1.09, In121 2.17"}, "bader_charges_e": {"In121": 0.44, "C122": -0.36}, "gap_eV": {"r²SCAN+rVV10": 0.3, "HSE06-D3(BJ)": 0.37}, "band_edges_from_the_vacuum_eV": {"r²SCAN+rVV10": {"highest_filled": -3.97, "lowest_empty": -3.67}, "HSE06-D3(BJ)": {"highest_filled": -3.84, "lowest_empty": -3.47}}, "dipole_e_Å": 1.81, "positions_Å": "In6 4.06 3.58 17.35; In7 1.07 5.31 17.35; In10 4.07 7.04 17.37; In121 3.05 5.29 19.60; C122 3.07 5.33 21.77; H123 2.53 4.47 22.15; H124 4.10 5.31 22.12; H125 2.59 6.25 22.11"}]}, "run_times": ["relaxations with the learned potential PET-MAD and D3(BJ) (125 atoms): 102 s on 8 vCPUs (AMD EPYC).", "r²SCAN+rVV10 relaxation in our DFT code, with the learned potential PET-MAD choosing the steps, 7 runs (120 to 125 atoms): 142 to 476 s each on 16 vCPUs (AMD EPYC, AMD EPYC 9755, Intel Xeon).", "r²SCAN+rVV10 single point in our DFT code, with a search for lower electronic states, 7 runs (120 to 125 atoms): 398 to 1,304 s each on 16 vCPUs (AMD EPYC, Intel Xeon, Intel Xeon 6975P-C).", "rev-vdW-DF2 single point in our DFT code, with a search for lower electronic states, 2 runs (120 to 125 atoms): 235 to 501 s each on 16 vCPUs (AMD EPYC).", "RPBE single point in our DFT code, with a search for lower electronic states, 2 runs (120 to 125 atoms): 412 to 508 s each on 16 vCPUs (Intel Xeon).", "HSE06-D3(BJ) single point in our DFT code, with a search for lower electronic states (120 atoms): 1,782 s on 16 vCPUs (Intel Xeon).", "r²SCAN+rVV10 relaxation of a molecule in our DFT code, with the learned potential PET-MAD choosing the steps (5 atoms): 23 s on 8 vCPUs (AMD EPYC).", "r²SCAN+rVV10 single point of a molecule in our DFT code, with a search for lower electronic states (5 atoms): 34 s on 8 vCPUs (AMD EPYC).", "rev-vdW-DF2 single point of a molecule in our DFT code, with a search for lower electronic states (5 atoms): 37 s on 8 vCPUs (Intel Xeon).", "RPBE single point of a molecule in our DFT code, with a search for lower electronic states (5 atoms): 22 s on 8 vCPUs (Intel Xeon).", "HSE06-D3(BJ) single point of a molecule in our DFT code, with a search for lower electronic states (5 atoms): 44 s on 8 vCPUs (Intel Xeon).", "ωB97M-V single point of a molecule in our DFT code, with a search for lower electronic states (5 atoms): 108 s on 8 vCPUs (Intel Xeon).", "HSE06-D3(BJ) single point in our DFT code, with a search for lower electronic states (125 atoms): 35 s on one H100."]}